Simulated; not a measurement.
{"formula": "Ba2SeS", "space_group": "R-3m", "property": "point defect", "of": {"defect": "Se vacancy"}, "method": {"name": "r²SCAN+rVV10 supercell at one k-point, searched from several starting structures in PBEsol, corrected for its size, and set against HSE06's band edges", "program": "VASP 6.6.1, with our DFT code for the band edges and the permittivity, and pydefect 0.10.1 for the correction", "known_error": "Seven anion vacancies' levels were 0.6 eV from measured ones on average; formation energies were 0.5 eV off for Schottky and Frenkel pairs, nearly all in halides, and a like calculation of neutral oxygen vacancies was 0.8 eV off."}, "notes": ["Charges from +2 to 0 were calculated, in a supercell of 48 atoms whose images lie 12.2 Å apart. There, at one mean-value k-point, away from Γ, VASP relaxed five defect structures with PBEsol, and then, with r²SCAN+rVV10, the best at each charge that the defect held. A relaxation stops, often at its first step in the second functional, once it is predicted to gain under 4 meV more in the first or 8 meV in the second, and that gain is counted. One that runs out of steps may have up to 50 meV left. The size correction (after Kumagai and Oba) uses a static permittivity of 12.3 to 12.4 by axis.", "The remaining notes are on the crystal's structure and ground state.", "The gap in r²SCAN+rVV10 is typically 20 to 30% too narrow, by our tests."], "caution": "Some of these results are doubtful; see the notes after them.", "values": {"host_band_gap_eV": 2.9, "stable_charges": [2, 1, 0], "further_charges_may_be_stable": true, "transition_levels": [{"charges": "+2/+1", "above_valence_band_eV": 1.65, "below_conduction_band_eV": 1.25}, {"charges": "+1/0", "above_valence_band_eV": 2.87, "below_conduction_band_eV": 0.03}], "formation_energy_with_fermi_level_at_valence_band_top_eV": {"+2": -4.16, "+1": -2.51, "0": 0.36}, "formation_energy_with_fermi_level_in_mid_gap_eV": -1.26, "growth_for_these_energies": {"favours_the_defect": "most", "chemical_potentials_from_elements_at_0_K_eV": {"Se": -4.79}, "in_equilibrium_with": ["elemental Ba", "solid BaSe from the Materials Project"]}, "opposite_growth": {"chemical_potentials_from_elements_at_0_K_eV": {"Se": -0.14}, "in_equilibrium_with": ["solid BaSe from the Materials Project", "solid BaSe₃ from the Materials Project"], "adds_to_formation_energy_eV": 4.65}, "unpaired_electrons": {"+2": 0, "+1": 1, "0": 0}, "capture_of_a_carrier": {"charge_before": 1, "captures": "hole", "zero_phonon_line_eV": 1.65, "relaxation_energy_eV": 0.61, "mean_phonon_energy_meV": 17, "huang_rhys_factor": 36.5, "classical_barrier_to_nonradiative_capture_eV": 0.44, "emission_peak_if_radiative_eV": 1.04, "emission_width_at_300_K_eV": 0.43}}, "structure": {"cell": {"a": 4.595, "c": 22.526}, "sites": [["Ba", "6c", 0, 0, 0.2473], ["Se", "3a", 0, 0, 0], ["S", "3b", 0, 0, 0.5]], "relaxed_in": "r²SCAN+rVV10", "starting_structure": "a calculated one from the Alexandria database"}, "ground_state": {"method": "r²SCAN+rVV10", "program": "our DFT code", "energy_above_hull_meV_per_atom": 4, "magnetic_order": "none"}, "notes_on_the_results": {"notes": ["Aligned by the mean electrostatic potential, HSE06's valence-band top lies 0.35 eV below r²SCAN+rVV10's, and its conduction-band bottom 0.28 eV above r²SCAN+rVV10's, whose gap is 2.27 eV with the supercell's settings. Unless it is said below, a deep level stays put while those edges move, so its depth changes by that edge's shift.", "At a charge of +2, its 6 nearest Ba (at first 3.29 Å away) move about 0.2 Å outwards. At a charge of +1, with one unpaired electron and 72% of the atoms' spin on six Ba, its 6 nearest Ba (at first 3.29 Å away) move about 0.05 Å outwards. At a charge of 0, its 6 nearest Ba (at first 3.29 Å away) move about 0.05 Å inwards.", "These energies put the crystal 4 meV per atom above its competing phases of other formulas, which is within the functional's error, so it is taken as level with them, which narrows the chemical potentials' range or fixes them.", "At a charge of +1 the defect can capture a hole from the valence-band top, which frees 1.65 eV. The atoms then move, by 4.2 amu^½ Å in mass-weighted distance, and give 0.61 eV to phonons, so the emission peaks at 1.04 eV. Of that relaxation, 0.23 eV is the correction for the cell's size, mostly for the ions' polarisation beyond it. The motion and its forces are only those within the cell. By the forces that set off that motion, the phonons' mean energy is 17 meV, and so the Huang–Rhys factor is 37. That makes the band 0.24 eV wide at half its height in the cold, and 0.43 eV at 300 K. The two states' parabolas cross 0.44 eV up, which is the classical barrier to capture without light. Any error in HSE06's gap passes into these energies. Stiff modes rule the phonons' mean energy, so the Huang–Rhys factor is a lower bound. In our tests in GaN, this method's emission peaks were 0.15 to 0.9 eV too low.", "No run was made at a negative charge, since the search stops where PBEsol shows no level of the defect's own for more electrons, so such a state isn't ruled out.", "With the Fermi level less than 2.51 eV above the valence-band top its energy is below zero, so it would form until it had pushed the Fermi level back.", "The level (+1/0) lies inside r²SCAN's own conduction band, and would leave the gap if it moved with that edge to HSE06's. HSE06 often makes so wide a gap too narrow, by a few tenths of an eV or, in the widest, by over 2 eV, so levels may lie further from one edge or both than is given, and one just inside the true gap may be missed. The edges' error also passes into the formation energies of charged states, and of those with a shallow or localised carrier."]}, "run_times": {"this_property": ["Our DFT code, r²SCAN single point, 2 runs (4 atoms): 4 s (64 k-points) and 5 s (256 k-points) on 4 vCPUs (AMD EPYC).", "Our DFT code, r²SCAN single point with band energies, 2 runs (4 atoms, 64 k-points): 5 s (bands at 9 k-points) and 6 s (bands at 48 k-points) on 4 vCPUs (AMD EPYC).", "Our DFT code, HSE06 single point (4 atoms, 64 k-points): 10 s on 16 vCPUs (Intel Xeon).", "Our DFT code, r²SCAN single point with band energies (4 atoms, 196 k-points, bands at 4 k-points): 10 s on 4 vCPUs (Intel Xeon).", "Our DFT code, r²SCAN DFPT Γ-point phonons, permittivity and Born charges with their ground state (4 atoms, 108 k-points, further k-points of its own for the field's response): 57 s on 4 vCPUs (Intel Xeon).", "pydefect, finite-size charge corrections, 7 runs: 2 s each on 4 vCPUs, summing to 14 s.", "Its runs, timed or not, include those on the perfect crystal, and any on an element, but not those behind its hull of competing phases."]}}